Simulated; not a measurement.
{"formula": "Sr2CaSe3", "space_group": "Immm", "property": "orbital make-up of the electronic states", "method": {"name": "r²SCAN+rVV10, with Löwdin's projections of the states", "program": "our DFT code", "known_error": "In our tests on 61 crystals, our DFT code and VASP agreed within 0.05 eV on a centre and 1 point on a share nine times in ten, but another choice of orbitals often changes a share by 10 to 60% of itself, and typically moves a centre by 0.1 eV, or by 0.3 for an early metal's d and 0.7 for a metal's p."}, "notes": ["Our DFT code projects the states on free atoms' orbitals, made orthogonal by Löwdin's method, and our own script averages over energy, so counts and shares are approximate.", "A shell's centre is the mean energy of the middle 80% of its filled states, over all its element's atoms, and its marks are the means around their 10% and 90% points. Its count includes its share of the bonds, so a formally empty shell has one too.", "Energies are from the valence-band top, and states are counted down to −17 eV. A shell may have gaps between its marks, so its centre is a mean and needn't be a level. Weight in a distant band can pull a mark far out, and the centre too.", "The shares of the highest filled and the lowest empty state are means over any states that are degenerate with them. Those within 0.3 eV can differ, since a flatter band nearby can outweigh that state.", "The rest of the states lies in shells that aren't named, such as most elements' outer s, or in no orbital, as between the atoms. Most metals' empty p shells aren't projected on, so their neighbours' counts and shares take in part of that weight.", "The empty d shells of Sr and Ca are projected on for the shares, and not for the counts.", "The d shells of Sr and Ca are wide enough to take in part of the neighbours' states, so their weight in the filled states can be too high.", "These states are calculated without spin–orbit coupling, which would split Se 4p.", "The remaining notes are on the crystal's structure and ground state.", "The gap in r²SCAN+rVV10 is typically 20 to 30% too narrow, by our tests."], "values": {"filled_shells": {"Se 4p": {"electrons_per_atom": 5.5, "centre_eV": -1.3, "lower_mark_eV": -2.3, "upper_mark_eV": -0.6}}, "shares_within_0.3_eV_of_the_valence_band_top_percent": {"Se 4p": 94, "Sr 4d": 4, "Ca 3d": 1, "the rest": 1}, "shares_within_0.3_eV_of_the_conduction_band_bottom_percent": {"Sr 4d": 67, "Ca 3d": 28, "Se 4p": 2, "the rest": 3}, "shares_of_the_highest_filled_state_percent": {"Se 4p": 99, "the rest": 1}, "shares_of_the_lowest_empty_state_percent": {"Sr 4d": 69, "Ca 3d": 28, "the rest": 3}}, "structure": {"cell": {"a": 4.332, "b": 6.15, "c": 13.011}, "sites": [["Sr", "4i", 0, 0, 0.3326], ["Ca", "2a", 0, 0, 0], ["Se", "2d", 0.5, 0, 0.5], ["Se", "4j", 0.5, 0, 0.1593]], "relaxed_in": "r²SCAN+rVV10", "starting_structure": "a calculated one from the Alexandria database"}, "ground_state": {"method": "r²SCAN+rVV10", "program": "our DFT code", "energy_above_hull_meV_per_atom": 14, "magnetic_order": "none"}, "run_times": {"this_property": ["Our DFT code, r²SCAN+rVV10 single point with density of states, 2 runs (6 atoms, 6×6×6 k-mesh, 14×14×14 k-mesh for the density of states): 20 to 23 s each on 16 vCPUs (AMD EPYC).", "Of these, the runs added for the analysis of the shells (methods run: r²SCAN+rVV10) used 6.1 vCPU-minutes.", "Of these, the runs added for the analysis of the band edges (methods run: r²SCAN+rVV10) used 5.3 vCPU-minutes.", "A calculation may also rest on runs that weren't added for it."]}}